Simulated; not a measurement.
{"step": "SiCl* + H* → HCl* + Si*", "face": "CsCl-type RuSi(110)", "about": "Part of a network of reactions for the thermal atomic layer deposition of RuSi on itself. The slab was cut from the crystal at rev-vdW-DF2's lattice (a = 2.931 Å), and is 6.3 Å thick, with its lowest 50% of atoms held and Ru and Si outermost. In rev-vdW-DF2 it had the lowest surface energy of 8 endings of 5 low-index faces that aren't polar, each in its smallest cell, at chemical potentials midway between those of the film's equilibria with its two neighbouring solids. In rev-vdW-DF2's tests of this slab with Cl, CO and an adatom, a finer k-mesh than the energies' moved an energy of adsorption by up to 0.03 eV (1.5%), a wider cell (where the site was the same) by 0.02 eV (1.1%), and more held layers by 0.04 eV (2.2%), where the percentages are of those energies' mean size. The film is taken to be this form of the crystal, though it may grow in another, or be amorphous.", "method": "Plane-wave PAW DFT in our DFT code. rev-vdW-DF2 made the structures and vibrations, from starts that learned potentials proposed, and r²SCAN+rVV10, optB88-vdW and RPBE are single points on those structures. optB88-vdW is close kin to rev-vdW-DF2, so their agreement shows little, and RPBE has no dispersion, so it binds large fragments too weakly. A star marks what is adsorbed. Each fragment is alone in its cell on a clean face, where a film that grows is crowded and rough. Energies are electronic, with no zero-point energy unless they say so. The slab is Ru32Si32, with its lowest 32 atoms held, in a cell of 0.97 nm² by 22.5 Å, with a dipole correction. Its k-mesh is 2×2 shifted for structures and 3×3 for energies, which are extrapolated from a Gaussian smearing of 0.2 eV. Each energy had a search for lower electronic states. rev-vdW-DF2's also tested for a magnet, and the other methods have spin only where it found one. Wavenumbers are with the slab held still, so by the reduced mass the stretch of a bond to one of its atoms is too low, by up to about half where that atom is much the lighter. Reactants and products are each at their lowest found, and apart, from runs that aren't among those timed here. Atoms count as bonded within 1.22 times the sum of their covalent radii plus 0.1 Å, and hollows of different stacking aren't told apart.", "search": "The learned potential PET-MAD began 18 scans and 40 guesses with the bonds half made, and refined the lowest, which it also tried at 24 other places. Another learned potential climbed from 32 copies of the lowest tops. DFT tried 1 of the lowest paths, and a lower one may exist. Moves between sites and conformers are taken to be faster than the step. One calculator jumped between all these structures, which is the likely cause of any warning on its trajectory's energy.", "known_errors": ["Against 15 barriers of small molecules on Ru, Rh, Ir and NiAl, derived from measurements (three are those of functionals that match molecular beams, one of them RPBE), the mean absolute error was 0.41 eV (46% of the mean size) in rev-vdW-DF2, 0.50 (55%) in r²SCAN+rVV10, 0.35 (39%) in optB88-vdW and 0.16 (18%) in RPBE. On average rev-vdW-DF2 put the 7 from the gas 0.56 eV (77%) too low, the 5 splittings on the surface 0.29 eV (31%) too low and the 3 recombinations 0.28 eV (22%) too high. In rev-vdW-DF2, 29 differences between them of over 0.2 eV (0.87 on average) were 58% off, and 86% had the right sign. So rev-vdW-DF2 missed our pass mark (0.2 eV and 25%, with differences under 50% off and 85% right in sign). RPBE met it. Trends between faces are barely tested. No measured case had a halogen, a precursor or a large ligand, or was on Mo or a silicide.", "A random 162 steps were searched again on PET-MAD alone, about three times as hard and from another seed. In rev-vdW-DF2 its top was over 0.1 eV lower (about 14% of a typical barrier) in 24, and that much higher in 11. Only 10 of the lower ones were converged saddles that lead to the products, and those were at most 0.5 eV lower.", "As a test of the program alone, VASP made r²SCAN+rVV10 single points on the same structures for 1099 steps of smaller fragments without spin. Its barriers differed from our DFT code's by a mean 0.004 eV (0.6% of their mean size), and by at most 0.03."], "outcome": "The top is a saddle that was converged on DFT's forces, with a negative curvature along its mode. DFT relaxations from its two sides gave the structures before and after it. Those could stop at 0.05 eV/Å, so either may be a shelf and no true minimum.", "top_above_the_reactants_eV": {"rev-vdW-DF2": 1.55, "r²SCAN+rVV10": 1.81, "optB88-vdW": 1.54, "RPBE": 1.67, "range": "0.27 eV, 16% of their mean size (0.27 eV without RPBE)"}, "reaction_energy_eV": {"rev-vdW-DF2": 1.45, "r²SCAN+rVV10": 1.61, "optB88-vdW": 1.44, "RPBE": 1.6, "range": "0.17 eV, 11% of their mean size (0.17 eV without RPBE)", "signs": "agree"}, "rates": {"about": "By transition-state theory, at kT/h over the highest in free energy of the top and the two sides, with no tunnelling, diffusion or count of equivalent paths. Where two fragments meet, a constant is per site, and is to be multiplied by both coverages. The adsorbate's atoms vibrate harmonically on a rigid slab, with imaginary modes and those under 50 cm⁻¹ raised to that, which understates the entropy of what is loosely bound.", "°C": [200, 300, 400], "forward": {"rev-vdW-DF2_zero_point_change_to_the_top_eV": -0.09, "rev-vdW-DF2_prefactor_over_the_top_at_300_°C_per_s": "4.8e+12", "log10_rate_constant_per_s": {"rev-vdW-DF2": [-2.9, -0.1, 1.8], "r²SCAN+rVV10": [-5.7, -2.4, -0.1], "optB88-vdW": [-2.8, 0.0, 1.9], "RPBE": [-4.2, -1.2, 0.9], "range": [2.9, 2.4, 2.0], "range_without_RPBE": [2.9, 2.4, 2.0]}}, "backward": {"rev-vdW-DF2_zero_point_change_to_the_top_eV": -0.1, "rev-vdW-DF2_prefactor_over_the_top_at_300_°C_per_s": "6.1e+11", "log10_rate_constant_per_s": {"rev-vdW-DF2": [11.7, 11.8, 11.8], "r²SCAN+rVV10": [10.7, 10.9, 11.0], "optB88-vdW": [11.7, 11.7, 11.7], "RPBE": [12.0, 12.0, 12.0], "range": [1.3, 1.1, 1.0], "range_without_RPBE": [1.0, 0.9, 0.8]}}}, "in_rev-vdW-DF2": {"apart": {"SiCl*": "Si to 2 Ru and 2 Si", "H*": "H to 1 Ru", "HCl*": "Cl to 1 Ru", "Si*": "Si to 2 Ru and 2 Si"}, "along_the_path": {"before": {"eV_against_the_top_on_the_structures_mesh": -1.56, "parting_Si1–Cl2_Å": 2.05, "forming_Cl2–H3_Å": 4.58, "bonded": "Si to 2 Ru and 2 Si; H to 1 Ru"}, "top": {"eV_against_the_top_on_the_structures_mesh": 0.0, "parting_Si1–Cl2_Å": 2.68, "forming_Cl2–H3_Å": 1.49, "bonded": "Si to 2 Ru and 1 Si"}, "after": {"eV_against_the_top_on_the_structures_mesh": -0.11, "parting_Si1–Cl2_Å": 3.66, "forming_Cl2–H3_Å": 1.32, "bonded": "Si to 2 Ru and 2 Si"}}, "at_the_top": {"bonds_to_the_slab_Å": {"Si1–Ru(s)": [2.35, 2.38], "Si1–Si(s)": [2.71]}, "own_bonds_Å": {"Si1–Cl2": 2.68, "Cl2–H3": 1.49}, "bader_charge_e": 0.36, "bader_charges_e": {"Si1": 0.58, "Cl2": -0.41, "H3": 0.19}, "work_function_eV": {"clean": 5.14, "with_it": 5.19}, "d_band_centre_of_the_bonded_atoms_when_clean_eV": -1.33, "largest_move_of_a_slab_atom_Å": 0.17, "wavenumbers_cm-1": "421i 55 81 147 221 278 476 489 626", "structure_Å": "Si1 0.00 0.00 1.79; Cl2 1.56 -1.78 3.04; H3 1.87 -2.48 1.76; Si(s) 1.60 -1.02 -0.15; Ru(s) -1.05 -0.99 -0.06; Ru(s) 0.71 1.38 -0.02"}}, "run_times": ["a search for a fragment's poses with the learned potential PET-MAD (66 atoms): 110 s on 16 vCPUs (AMD EPYC).", "a search for a step's saddles with the learned potential PET-MAD (67 atoms): 1,252 s on 16 vCPUs (AMD EPYC).", "rev-vdW-DF2 search for a saddle and its ends in our DFT code, with the learned potential PET-MAD choosing the steps (67 atoms): 309 s on 16 vCPUs (AMD EPYC).", "rev-vdW-DF2 relaxation of a slab in our DFT code (64 atoms): 22 s on 16 vCPUs (AMD EPYC).", "rev-vdW-DF2 single point on a slab in our DFT code, with a search for lower electronic states, 3 runs (64 to 67 atoms): 13 to 280 s each on 16 vCPUs (AMD EPYC).", "r²SCAN+rVV10 single point on a slab in our DFT code, with a search for lower electronic states, 2 runs (64 to 67 atoms): 57 to 135 s each on 16 vCPUs (AMD EPYC).", "optB88-vdW single point on a slab in our DFT code, with a search for lower electronic states, 2 runs (64 to 67 atoms): 25 to 34 s each on 16 vCPUs (AMD EPYC).", "RPBE single point on a slab in our DFT code, with a search for lower electronic states, 2 runs (64 to 67 atoms): 15 to 35 s each on 16 vCPUs (AMD EPYC).", "searches for saddles and their ends with a learned potential, and not DFT (67 atoms): 14 s on one shared H100.", "rev-vdW-DF2 force constants of an adsorbate by finite differences in our DFT code (67 atoms): 189 s on 16 vCPUs (AMD EPYC)."]}